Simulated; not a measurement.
{"material": "amorphous SiO₂/largely crystalline HfO₂ with an oxide layer of 75% Mg and 25% B", "family": "dipole layers between amorphous silica and largely crystalline hafnia", "design": {"dopant": "Mg", "codopant": "B", "share": 25}, "added_cations_1e14_per_cm2": {"B": 1.81, "Mg": 5.44}, "method": "Learned potentials made this structure. NEP89 quenched the two films, and PET-MAD relaxed them, and then, with every mass set to 25 u, melted the middle of the stack at 5000 K, held it at 3200 K for 4.5 ps, cooled it to 1400 K in 9 ps and then to 100 K, and relaxed it. r²SCAN at 500 eV (PAW, Γ point, dipole correction) then relaxed it for up to 12 steps, towards 0.12 eV/Å. Atoms tagged 0 stayed where the potentials put them, and those tagged 2 moved as one body. The undoped stacks' and crystalline oxides' values were calculated beforehand in the DFT code, with the same PAW files. A threshold shift is the vacuum step of a blank, which is the same stack with a layer of HfO₂, less this stack's.", "check_against_measurements": "This method missed its check: for six elements, differences between mean shifts were 0.32 V off, where 0.25 was allowed and predicting no change gives 0.44. That supports a large change's direction, and not its size. The other quantities are unchecked.", "limits": "There is no silicon channel, gate metal or fixed charge, and the layer was put at the interface by hand. The potentials have no explicit long-range electrostatics. PET-MAD's energies favour large dipoles more than r²SCAN's do, so it probably exaggerates differences between layers. The slab's free faces can set its gap. The melt's height is fixed by an assumed volume for each oxide, which the added thickness mostly repeats.", "note": "This is one small glass. Its step scatters from glass to glass by 0.6 to 1.2 V, depending on the layer, so only the mean of many is a prediction. A state's shares are as the DFT code divides it among the atoms, and another division would give other shares.", "zero_of_the_shifts": "The blank only adds HfO₂ to HfO₂, which should shift nothing, yet its vacuum step lies 0.26 ± 0.05 V from that of the stack with no layer, for an unknown cause. So the zero of these shifts is unsure by about that much, and those from the blank were mostly more negative than the measured ones. This layer's mean shift is negative from the blank and positive from the stack with no layer, so the calculation doesn't show which way it moves a threshold.", "threshold_shift_of_all_cells_V": {"mean": -0.248, "standard_error": 0.075, "cells": 127, "mean_from_the_stack_with_no_layer": 0.017}, "r2SCAN": {"vacuum_step_hafnia_less_silica_eV": -1.304, "slab_gap_eV": 4.022, "highest_filled_state_shares": {"Si": 0.0, "O": 0.94, "Hf": 0.03, "B": 0.02, "Mg": 0.01}, "lowest_empty_state_shares": {"Si": 0.0, "O": 0.4, "Hf": 0.6, "B": 0.0, "Mg": 0.0}, "threshold_shift_V": -0.301, "largest_force_left_eV_per_angstrom": 0.053, "dopants": {"B": {"effective_coordination_number": 3.39, "oxygen_bond_angstrom": 1.426, "share_of_its_oxygens_on_Si": 0.43, "share_of_its_oxygens_on_Hf": 0.43}, "Mg": {"effective_coordination_number": 4.2, "oxygen_bond_angstrom": 2.015, "share_of_its_oxygens_on_Si": 0.72, "share_of_its_oxygens_on_Hf": 0.33}}, "Si_O_Si_bridges": 41, "oxygens_on_one_Si": 14, "O_O_bonds": 0}, "structure_from_the_learned_potentials": {"cell_angstrom": [10.5, 10.5, 28.0], "elements": "Si Si O O Si O O Si O Si Si Si O O O O Si Si O O O O Si O O O O O Si O Si O O O O O Si O Si O Si O O O O O O O O O Si O Si Si Si Si O Si O O O O O Si Si O O O O O O Si O Hf O Hf O O O O O O O O O Hf O Hf Hf O O O O O O Hf Hf O Hf Hf O O O O O O Hf Hf O Hf Hf Hf O O Hf O Hf O O Hf O Hf O O Hf Hf O Hf O O O O O O Hf O O O O Hf O Hf O O B Mg Mg O O O O O Mg O O B Mg O Mg O Mg", "tags": "01100001000110100010110101011010010101101011100000010111000111101101010122212111112121121221121211112112222111212221222222221211222111221122111111111111111111111", "positions_angstrom": [[4.136, 7.156, 6.39], [7.619, 0.627, 11.777], [7.802, 1.949, 10.816], [8.192, 3.64, 8.709], [0.783, 10.255, 6.042], [3.46, 0.611, 9.075], [5.888, 6.121, 8.609], [4.143, 6.264, 11.685], [10.328, 5.417, 7.987], [1.398, 2.364, 6.536], [1.23, 7.497, 5.962], [4.909, 6.685, 14.321], [1.113, 1.783, 14.975], [1.045, 3.868, 6.112], [2.615, 2.946, 10.199], [9.166, 0.664, 8.908], [3.33, 0.616, 7.467], [4.938, 7.411, 9.006], [3.648, 7.708, 14.559], [4.761, 0.127, 6.928], [4.827, 2.311, 13.277], [10.42, 8.856, 11.886], [5.347, 4.935, 7.587], [3.388, 0.801, 11.624], [4.253, 4.158, 8.496], [8.084, 1.062, 13.262], [7.31, 9.97, 7.143], [8.45, 7.131, 11.792], [9.101, 8.394, 10.985], [4.71, 5.647, 6.271], [8.523, 3.291, 10.274], [0.608, 2.029, 7.917], [0.932, 1.259, 5.407], [1.085, 0.735, 10.133], [3.703, 7.352, 7.949], [4.426, 4.8, 11.047], [5.804, 9.42, 7.212], [5.098, 2.435, 10.532], [8.894, 5.654, 12.368], [8.168, 1.87, 6.762], [10.47, 1.55, 9.306], [9.794, 10.191, 6.639], [7.666, 6.995, 18.687], [6.003, 0.4, 11.894], [2.669, 6.023, 12.36], [0.265, 6.257, 5.518], [1.03, 7.616, 7.591], [5.348, 8.243, 6.144], [2.071, 10.156, 7.061], [5.714, 8.797, 8.715], [7.937, 3.423, 7.135], [10.132, 2.87, 10.238], [8.584, 0.428, 7.386], [2.605, 1.245, 10.296], [4.135, 3.625, 10.013], [0.542, 9.673, 13.259], [6.418, 3.913, 6.958], [10.377, 4.962, 6.425], [2.784, 7.264, 5.534], [4.273, 7.338, 10.467], [1.122, 6.325, 10.037], [8.341, 4.529, 11.281], [7.642, 3.517, 18.395], [0.256, 6.779, 8.756], [4.836, 1.502, 11.874], [8.182, 9.742, 11.095], [2.973, 2.084, 6.838], [9.597, 7.841, 9.501], [0.846, 8.879, 5.191], [1.721, 8.535, 13.384], [8.918, 4.305, 6.18], [8.231, 4.6, 15.274], [3.651, 0.172, 22.745], [10.271, 7.17, 21.281], [6.137, 1.92, 20.981], [6.226, 7.246, 17.252], [6.135, 5.42, 20.988], [2.432, 6.952, 18.506], [4.948, 2.045, 17.136], [1.549, 7.439, 15.539], [4.89, 7.182, 19.146], [10.02, 8.95, 17.094], [0.886, 8.918, 20.989], [5.057, 5.428, 17.258], [0.883, 5.421, 20.994], [8.974, 5.358, 18.535], [2.03, 4.272, 15.372], [2.358, 1.921, 22.373], [8.973, 1.816, 18.64], [8.9, 3.669, 22.75], [8.86, 1.926, 20.785], [6.848, 0.735, 15.673], [2.424, 3.903, 18.165], [3.613, 1.927, 20.789], [1.853, 9.328, 17.881], [10.271, 3.67, 21.278], [6.019, 0.066, 17.293], [4.835, 3.65, 19.152], [0.834, 3.399, 16.542], [3.466, 2.102, 18.575], [6.136, 8.919, 20.986], [10.172, 9.839, 14.608], [10.066, 3.568, 19.091], [3.612, 8.918, 20.792], [3.649, 3.67, 22.747], [8.858, 5.419, 20.793], [2.357, 5.419, 22.378], [0.949, 0.02, 16.415], [1.886, 1.582, 17.438], [8.735, 8.946, 18.639], [2.357, 8.918, 22.376], [0.811, 7.398, 17.393], [8.9, 0.173, 22.74], [8.898, 7.17, 22.751], [7.606, 8.918, 22.374], [10.078, 7.239, 19.147], [10.274, 0.17, 21.273], [6.458, 3.669, 22.799], [3.608, 5.419, 20.791], [7.608, 1.921, 22.37], [3.648, 7.169, 22.746], [5.024, 0.171, 21.275], [6.461, 0.172, 22.799], [1.208, 3.668, 22.805], [3.642, 5.384, 18.714], [7.606, 5.419, 22.376], [9.969, 0.125, 19.222], [6.106, 3.736, 17.215], [1.211, 0.171, 22.799], [1.208, 7.172, 22.809], [6.458, 7.17, 22.802], [2.393, 9.736, 15.304], [4.44, 0.207, 19.012], [4.826, 8.857, 17.157], [5.02, 3.67, 21.274], [8.86, 8.916, 20.791], [6.923, 3.558, 15.311], [0.076, 5.481, 17.291], [0.886, 1.922, 20.986], [5.021, 7.168, 21.275], [4.27, 5.203, 14.502], [3.545, 8.791, 18.686], [9.721, 1.371, 16.799], [7.42, 0.465, 18.664], [2.402, 8.444, 14.751], [2.371, 5.973, 14.527], [8.729, 0.556, 15.117], [7.326, 8.964, 17.162], [9.584, 3.79, 15.525], [6.125, 7.077, 15.265], [7.812, 5.459, 16.65], [8.23, 5.362, 13.83], [6.506, 1.956, 14.236], [5.274, 6.753, 12.721], [1.765, 2.934, 12.946], [1.255, 1.829, 13.599], [1.256, 4.302, 11.529], [0.947, 0.695, 12.839], [3.382, 3.497, 14.08], [0.002, 5.575, 12.438], [1.163, 7.171, 11.852]]}, "structure_after_r2SCAN": {"cell_angstrom": [10.5, 10.5, 28.0], "elements": "Si Si O O Si O O Si O Si Si Si O O O O Si Si O O O O Si O O O O O Si O Si O O O O O Si O Si O Si O O O O O O O O O Si O Si Si Si Si O Si O O O O O Si Si O O O O O O Si O Hf O Hf O O O O O O O O O Hf O Hf Hf O O O O O O Hf Hf O Hf Hf O O O O O O Hf Hf O Hf Hf Hf O O Hf O Hf O O Hf O Hf O O Hf Hf O Hf O O O O O O Hf O O O O Hf O Hf O O B Mg Mg O O O O O Mg O O B Mg O Mg O Mg", "tags": "01100001000110100010110101011010010101101011100000010111000111101101010122212111112121121221121211112112222111212221222222221211222111221122111111111111111111111", "positions_angstrom": [[4.136, 7.156, 6.39], [7.695, 0.513, 11.663], [7.828, 1.892, 10.776], [8.192, 3.64, 8.709], [0.783, 10.255, 6.042], [3.46, 0.611, 9.075], [5.888, 6.121, 8.609], [4.235, 6.133, 11.616], [10.328, 5.417, 7.987], [1.398, 2.364, 6.536], [1.23, 7.497, 5.962], [5.07, 6.472, 14.182], [1.33, 1.561, 14.882], [1.045, 3.868, 6.112], [2.657, 2.903, 10.209], [9.166, 0.664, 8.908], [3.33, 0.616, 7.467], [4.938, 7.411, 9.006], [3.812, 7.497, 14.419], [4.761, 0.127, 6.928], [4.952, 2.133, 13.189], [10.52, 8.74, 11.784], [5.347, 4.935, 7.587], [3.444, 0.69, 11.581], [4.253, 4.158, 8.496], [8.203, 0.883, 13.139], [7.31, 9.97, 7.143], [8.541, 7.051, 11.806], [9.161, 8.294, 10.953], [4.71, 5.647, 6.271], [8.543, 3.246, 10.251], [0.608, 2.029, 7.917], [0.932, 1.259, 5.407], [1.096, 0.699, 10.113], [3.703, 7.352, 7.949], [4.592, 4.686, 10.999], [5.804, 9.42, 7.212], [5.136, 2.309, 10.437], [8.981, 5.554, 12.321], [8.168, 1.87, 6.762], [10.486, 1.524, 9.296], [9.794, 10.191, 6.639], [7.888, 6.646, 18.537], [6.082, 0.258, 11.764], [2.754, 5.832, 12.261], [0.265, 6.257, 5.518], [1.03, 7.616, 7.591], [5.348, 8.243, 6.144], [2.071, 10.156, 7.061], [5.714, 8.797, 8.715], [7.937, 3.423, 7.135], [10.155, 2.838, 10.231], [8.584, 0.428, 7.386], [2.614, 1.201, 10.308], [4.194, 3.539, 9.979], [0.704, 9.516, 13.12], [6.418, 3.913, 6.958], [10.377, 4.962, 6.425], [2.784, 7.264, 5.534], [4.261, 7.272, 10.452], [1.181, 6.329, 9.977], [8.351, 4.483, 11.24], [7.854, 3.164, 18.22], [0.256, 6.779, 8.756], [4.913, 1.359, 11.772], [8.257, 9.637, 10.992], [2.973, 2.084, 6.838], [9.572, 7.766, 9.451], [0.846, 8.879, 5.191], [1.914, 8.403, 13.188], [8.918, 4.305, 6.18], [8.404, 4.299, 15.136], [3.885, -0.21, 22.517], [10.505, 6.788, 21.054], [6.371, 1.539, 20.754], [6.438, 6.868, 17.098], [6.369, 5.038, 20.761], [2.682, 6.575, 18.177], [5.107, 1.687, 16.91], [1.669, 7.214, 15.292], [5.109, 6.804, 18.932], [10.195, 8.59, 16.88], [1.12, 8.536, 20.761], [5.268, 5.042, 17.046], [1.118, 5.039, 20.767], [9.181, 5.006, 18.338], [2.23, 4.055, 15.32], [2.592, 1.539, 22.146], [9.161, 1.455, 18.436], [9.134, 3.287, 22.522], [9.095, 1.544, 20.558], [7.006, 0.397, 15.502], [2.631, 3.532, 18.022], [3.848, 1.545, 20.562], [2.031, 8.958, 17.703], [10.505, 3.288, 21.051], [6.2, -0.311, 17.107], [5.06, 3.271, 18.934], [1.007, 3.118, 16.43], [3.662, 1.722, 18.375], [6.37, 8.537, 20.758], [10.346, 9.616, 14.475], [10.307, 3.196, 18.832], [3.846, 8.536, 20.565], [3.883, 3.288, 22.52], [9.092, 5.037, 20.565], [2.591, 5.037, 22.15], [1.101, -0.292, 16.295], [2.032, 1.237, 17.332], [8.945, 8.586, 18.434], [2.591, 8.537, 22.149], [1.005, 7.059, 17.166], [9.134, -0.209, 22.512], [9.132, 6.788, 22.524], [7.84, 8.536, 22.146], [10.313, 6.883, 18.929], [10.508, -0.212, 21.045], [6.693, 3.287, 22.572], [3.842, 5.037, 20.564], [7.842, 1.539, 22.142], [3.882, 6.787, 22.519], [5.258, -0.211, 21.047], [6.695, -0.21, 22.572], [1.442, 3.286, 22.578], [3.854, 5.009, 18.493], [7.84, 5.037, 22.149], [10.194, -0.24, 18.989], [6.296, 3.348, 17.067], [1.445, -0.211, 22.572], [1.442, 6.79, 22.581], [6.692, 6.789, 22.574], [2.564, 9.512, 15.155], [4.656, -0.169, 18.79], [5.015, 8.478, 16.951], [5.254, 3.288, 21.046], [9.094, 8.534, 20.564], [7.11, 3.245, 15.16], [0.274, 5.146, 17.095], [1.12, 1.54, 20.758], [5.255, 6.786, 21.048], [4.417, 4.994, 14.312], [3.742, 8.413, 18.46], [9.869, 1.035, 16.598], [7.605, 0.129, 18.462], [2.569, 8.238, 14.562], [2.529, 5.729, 14.381], [8.881, 0.301, 14.942], [7.508, 8.602, 17.003], [9.76, 3.488, 15.358], [6.309, 6.795, 15.115], [8.0, 5.145, 16.516], [8.365, 5.182, 13.777], [6.607, 1.666, 14.12], [5.417, 6.615, 12.592], [1.885, 2.781, 12.878], [1.402, 1.657, 13.514], [1.343, 4.167, 11.513], [1.058, 0.552, 12.732], [3.538, 3.267, 14.015], [0.088, 5.456, 12.35], [1.283, 7.047, 11.772]]}, "run_times": ["melt and quench of 2 cells with the learned potential PET-MAD, 64 runs (161 atoms): 2,740 to 5,607 s each on 4 vCPUs (AMD EPYC, Intel Xeon).", "r²SCAN relaxation, 128 runs (161 atoms): 110 to 922 s each on 16 vCPUs (AMD EPYC, Intel Xeon).", "HSE06 single point, 4 runs (161 atoms): 529 to 701 s each on 16 vCPUs (AMD EPYC, Intel Xeon)."]}